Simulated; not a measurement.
{"formula": "Zn2GeSiN4", "space_group": "I-4", "property": "Pockels effect", "method": {"name": "r²SCAN perturbation theory for χ⁽²⁾, the Raman tensors, the Born charges and the vibrations at Γ, in a clamped cell at 0 K and at low optical frequency", "program": "The DFT code, with our own scripts for combining those by Veithen, Gonze and Ghosez's formula", "known_error": "In our tests on ten bulk crystals with gaps over 1.5 eV in r²SCAN, a main entry was typically 16% from the measured one and 0.6 to 1.3 times it, but three or four times off against films of AlN and GaN, and other entries were rougher."}, "notes": ["r is in Voigt's notation, with x, y and z along a, b and c. Symmetry gives the entries that aren't listed, and all change sign in the inverted crystal.", "Each largest value is over all polarisations of the light and directions of the field. The field's sense, which isn't given, is the one that makes r positive, and its parts' signs follow that.", "A field E changes the refractive index n by −n³rE/2.", "The remaining notes are on the crystal's structure and ground state.", "The gap in r²SCAN is typically 20 to 30% too narrow, by our tests."], "structure": {"cell": {"a": 4.496, "c": 8.515}, "sites": [["Zn", "2a", 0, 0, 0], ["Zn", "2c", 0, 0.5, 0.25], ["Ge", "2b", 0, 0, 0.5], ["Si", "2d", 0, 0.5, 0.75], ["N", "8g", 0.2059, 0.2607, 0.6299]], "relaxed_in": "r²SCAN", "starting_structure": "a calculated one from the Open Quantum Materials Database"}, "values": {"largest_r_pm_per_V": 0.52, "largest_n3r_pm_per_V": 6.13, "largest_n3r_over_the_permittivity_along_the_field_pm_per_V": 0.64, "of_the_largest_r": {"light_polarised": "at θ = 53° from z and φ = −37° from x", "field": "at θ = 58° from z and φ = −32° from x", "electrons_part_pm_per_V": 0.78, "ions_part_pm_per_V": -0.26, "clamped_permittivity_along_the_field": 9.59, "vibrations_that_give_most": [{"frequency_cm-1": 647, "part_pm_per_V": -0.17, "kinetic_energy": "71% on N and 21% on Si"}, {"frequency_cm-1": 250, "part_pm_per_V": -0.07, "kinetic_energy": "49% on Zn and 40% on Ge"}, {"frequency_cm-1": 387, "part_pm_per_V": 0.05, "kinetic_energy": "37% on Si, 30% on N, 22% on Ge and 11% on Zn"}]}, "r_pm_per_V": {"r41": -0.43, "r63": -0.41, "r51": 0.16, "r13": 0.12}, "electrons_parts_pm_per_V": {"r41": -0.67, "r63": -0.66, "r51": 0.16, "r13": 0.16}, "ions_parts_pm_per_V": {"r41": 0.24, "r63": 0.25, "r51": 0.01, "r13": -0.04}, "refractive_indices_for_light_polarised": {"across c": 2.277, "along c": 2.268}}, "ground_state": {"method": "r²SCAN", "program": "dft", "energy_above_hull_meV_per_atom": 9, "magnetic_order": "none"}, "notes_on_the_results": {"notes": ["The electrons' response keeps r²SCAN's own gap, which is about 3.0 eV on its k-mesh, though a mesh can miss the band edges. The cell is clamped, as above its acoustic resonances, so the part that a piezoelectric strain adds is left out.", "The product n³r is largest for about the same light and field as r.", "The ratio of n³r to the clamped permittivity along the field is largest for about the same light and field as r."]}, "run_times": {"this_property": ["r²SCAN DFPT Raman tensors and χ⁽²⁾ with their ground state (8 atoms, 4×4×4 k-mesh, 640-point k-mesh for the field's response in a reduced basis): 18 min on 16 vCPUs (AMD EPYC).", "r²SCAN DFPT Γ-point phonons, permittivity and Born charges with their ground state (8 atoms, 5×5×5 k-mesh, 6×6×6 k-mesh for the field's response in a reduced basis): 2.2 min on 16 vCPUs (AMD EPYC).", "Together these used 5.3 vCPU-hours."]}}